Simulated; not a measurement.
{"formula": "Zr2CrCoIr2Al2", "space_group": "P-4m2", "property": "plasma frequency and Fermi velocity", "method": {"name": "r²SCAN", "program": "The DFT code and BoltzTraP2 26.3.1", "known_error": "In our tests on 28 metals, its plasma frequencies missed the measured ones by 13% in the median and were mostly too high, most of all in the magnets Fe and FeSn, at 1.7 and 2.6 times the measured."}, "notes": ["BoltzTraP2 interpolated the bands from 396 irreducible k-points. The sums over the Fermi surface are at 300 K, without spin–orbit coupling. The plasma frequency is Drude's, unscreened. All electrons are taken to have one mean free path λ, which isn't calculated. Correlations that make electrons heavier are left out.", "These are the figures of the magnetic order that is given, and can change much with that order.", "The remaining notes are on the crystal's structure and ground state.", "r²SCAN puts the magnetic metals Cr, Fe and Co too low in energy beside many of their compounds, so one that has been made can seem unstable, most of all where that element is among its competing phases.", "r²SCAN can give a metal moments that are too large, or that the real one lacks, and can choose the wrong order."], "structure": {"cell": {"a": 4.418, "c": 6.367}, "sites": [["Zr", "2g", 0, 0.5, 0.2561], ["Cr", "1a", 0, 0, 0], ["Co", "1c", 0.5, 0.5, 0.5], ["Ir", "1b", 0.5, 0.5, 0], ["Ir", "1d", 0, 0, 0.5], ["Al", "2g", 0, 0.5, 0.7391]], "relaxed_in": "r²SCAN", "starting_structure": "a calculated one from the Open Quantum Materials Database"}, "values": {"plasma_frequency_eV": 1.85, "rms_fermi_velocity_1e5_m_per_s": 2.64, "resistivity_times_mean_free_path_1e-16_ohm_m2": 41.7, "lowest_plasma_frequency_eV": 0.98, "highest_plasma_frequency_eV": 2.89, "resistivity_times_mean_free_path_along_best_axis_1e-16_ohm_m2": 18.6, "resistivity_times_mean_free_path_along_worst_axis_1e-16_ohm_m2": 110, "spin_polarisation_of_current_percent": 33}, "ground_state": {"method": "r²SCAN", "program": "dft", "energy_above_hull_meV_per_atom": 45, "magnetic_order": "ferrimagnetic"}, "notes_on_the_results": {"notes": ["The plasma frequency is 0.98 eV in the ab plane and 2.89 along c, with a root mean square of 1.85.", "The resistivity times λ is 110 × 10⁻¹⁶ Ω m² in the ab plane and 18.6 along c, with a harmonic mean of 41.7.", "The mean plasma frequency is 1.51 eV for the majority spin and 1.07 eV for the minority spin, which add in squares. In these sums the two spins have 0.14 and 0.16 states per eV and atom, with root-mean-square velocities of 3.16 and 2.08 × 10⁵ m/s. With one relaxation time, the current's spin polarisation is 33%, in favour of the majority spin."]}, "run_times": {"this_property": ["r²SCAN single point with band energies, 5 runs (8 atoms, 720 k-points, spin-polarised): from 19 s (bands at 168 k-points) to 39 s (bands at 320 k-points) on 16 vCPUs (AMD EPYC), summing to 2.3 min.", "BoltzTraP2, band interpolation and Boltzmann transport, 3 runs (8 atoms, 8 bands): from 3 s (72 irreducible k-points) to 4 s (396 irreducible k-points) on 4 vCPUs (Intel Xeon), summing to 10 s.", "Together these used 38 vCPU-minutes."]}}